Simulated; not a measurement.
{"formula": "LiTiTe2", "space_group": "P-3m1", "property": "Bader charges", "method": {"name": "r²SCAN, with Bader's analysis of the density", "program": "our DFT code", "known_error": "In our tests on over 100 crystals, our DFT code's and VASP's mean charges of an element differed by 0.01 e in the median, and by about 0.3 e at most, in perchlorates, where our DFT code's match a calculation with all the electrons."}, "notes": ["A Bader charge is not an oxidation state: in a salt it's usually smaller, and in an alloy it also counts how the atoms share the space.", "Our own script averages the atoms' charges, and gives any maximum of the density on a bond between two like atoms of a non-metal or metalloid to those atoms.", "Electrons between the atoms, as in an electride, count as an atom's unless the density has a maximum there.", "The values leave out spin–orbit coupling.", "The remaining notes are on the crystal's structure and ground state.", "r²SCAN can give a metal moments that are too large, or that the real one lacks, and can choose the wrong order."], "caution": "The crystal's structure or ground state is in some doubt; see the notes after the results.", "structure": {"cell": {"a": 4.002, "c": 6.896}, "sites": [["Li", "1a", 0, 0, 0], ["Ti", "1b", 0, 0, 0.5], ["Te", "2d", "1/3", "2/3", 0.2624]], "relaxed_in": "r²SCAN", "starting_structure": "a calculated one from the Materials Project"}, "values": {"mean_charges_e": {"Li": 0.89, "Ti": 1.45, "Te": -1.17}, "mean_basin_volumes_Å3": {"Li": 3.9, "Ti": 11.9, "Te": 39.9}}, "ground_state": {"method": "r²SCAN", "program": "our DFT code", "energy_above_hull_meV_per_atom": 0, "magnetic_order": "ferromagnetic", "kind_of_order_is_decided_in_this_method": false}, "notes_on_the_results": {"notes": ["The remaining notes are on the crystal's structure and ground state.", "Learned potentials relaxed some other structures of this formula and put them higher, and DFT didn't calculate them, so one may still be lower.", "The magnetic order is undecided, since the lowest states are too close to rank with confidence.", "The Ti ions lie on a symmetry axis and, by a rough count from the net moment, may have their d level partly filled, and no run started from a Jahn–Teller distortion that alternates from ion to ion. So r²SCAN could have missed a gap that needs such a distortion, or an order of the orbitals or charges."]}, "run_times": {"this_property": ["Our DFT code, r²SCAN single point with Bader charges (4 atoms, 2,890 k-points, spin-polarised): 41 s on 16 vCPUs (AMD EPYC)."]}}